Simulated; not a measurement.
{"formula": "MgMoO4·H2O", "space_group": "P-1", "property": "Seebeck coefficient against doping and temperature", "of": {"carriers": "electrons"}, "method": {"name": "Boltzmann equation at a constant relaxation time, on HSE06's bands with spin–orbit coupling, as our own script fitted them to its levels and r²SCAN's", "program": "The DFT code and BoltzTraP2 26.3.1", "known_error": "In our only tests with gaps over 1 eV in r²SCAN, on three oxides and TiCoSb, whose gaps reach 2.2 eV, it fell short of all 14 measured coefficients, typically by a third."}, "notes": ["BoltzTraP2 interpolated the bands from 106 k-points that symmetry leaves distinct, and misses further points near the edges by about 2 meV.", "Each mass is that of one parabolic band with as many electrons and the same conductivity or Seebeck coefficient.", "The values without an axis are for grains of all orientations side by side. In so low a symmetry the axes are the conductivity's principal ones, which are found anew at each doping and temperature.", "While one sign of carrier conducts, the coefficient depends on how the relaxation time changes with energy, and not on its length. The second set of values has scattering in proportion to the density of states, which in doped crystals missed measurements by more, nearly always falling short, and sometimes had the wrong sign.", "Doping only moves the Fermi level in the static crystal's bands, which is crude at 10²¹ per cm³. Phonon drag and polarons are left out, and whether the crystal can be so doped or so heated isn't calculated.", "The remaining notes are on the crystal's structure and ground state.", "In a wide-gap oxide of Ti, V, Nb, Ta, Mo or W, the gap in r²SCAN is typically 0 to 15% below the measured edge of absorption, by our tests."], "caution": "Some of these results are doubtful; see the notes after them.", "values": {"net_doping_per_cm3": [1e+18, 1e+19, 1e+20, 1e+21], "seebeck_coefficient_microvolt_per_K": {"300 K": [-690, -491, -295, -117], "600 K": [-774, -576, -378, -186], "900 K": [-822, -624, -426, -230]}, "seebeck_coefficient_with_scattering_by_density_of_states_microvolt_per_K": {"300 K": [-633, -434, -238, -53], "600 K": [-718, -520, -322, -128], "900 K": [-772, -574, -376, -180]}, "seebeck_coefficient_by_axis_microvolt_per_K": {"best conducting": {"300 K": [-682, -484, -287, -106], "600 K": [-763, -565, -367, -174], "900 K": [-814, -616, -418, -222]}, "second": {"300 K": [-694, -496, -300, -126], "600 K": [-779, -581, -383, -190], "900 K": [-820, -621, -423, -226]}, "third": {"300 K": [-715, -516, -319, -136], "600 K": [-804, -606, -408, -217], "900 K": [-852, -654, -456, -261]}}, "conductivity_over_relaxation_time_1e18_per_ohm_m_s": {"300 K": [0.006, 0.06, 0.59, 4.6], "600 K": [0.0032, 0.032, 0.32, 2.7], "900 K": [0.002, 0.02, 0.2, 1.8]}, "conductivity_over_relaxation_time_by_axis_1e18_per_ohm_m_s": {"best conducting": {"300 K": [0.0099, 0.099, 0.96, 7.3], "600 K": [0.0049, 0.049, 0.48, 4.0], "900 K": [0.003, 0.03, 0.29, 2.6]}, "second": {"300 K": [0.0061, 0.061, 0.59, 4.8], "600 K": [0.0034, 0.034, 0.34, 2.9], "900 K": [0.0022, 0.022, 0.21, 2.0]}, "third": {"300 K": [0.002, 0.02, 0.2, 1.7], "600 K": [0.0013, 0.013, 0.13, 1.2], "900 K": [0.00097, 0.0097, 0.097, 0.91]}}, "fermi_level_above_the_conduction_band_bottom_eV": {"300 K": [-0.15, -0.09, -0.03, 0.05], "600 K": [-0.37, -0.25, -0.13, 0.0], "900 K": [-0.61, -0.43, -0.25, -0.07]}, "conductivity_mass_in_electron_masses": {"300 K": [4.7, 4.7, 4.8, 6.1], "600 K": [8.7, 8.8, 8.9, 10], "900 K": [14, 14, 14, 15]}, "seebeck_mass_in_electron_masses": {"300 K": [4.6, 4.6, 4.5, 4.4], "600 K": [4.4, 4.4, 4.4, 4.2], "900 K": [4.3, 4.3, 4.2, 4.1]}, "highest_power_factor_over_relaxation_time_1e10_W_per_m_K2_s": {"300 K": 7.3, "600 K": 9.4, "900 K": 9.7}, "doping_at_that_power_factor_per_cm3": {"300 K": 5e+20, "600 K": 9e+20, "900 K": 1e+21}, "seebeck_coefficient_at_that_power_factor_microvolt_per_K": {"300 K": -172, "600 K": -192, "900 K": -230}, "gap_of_these_bands_eV": 5.69}, "structure": {"cell": {"a": 5.656, "b": 5.832, "c": 6.889, "alpha": 100.8, "beta": 95.12, "gamma": 106.34}, "sites": [["Mg", "2i", 0.1405, 0.2092, 0.1937], ["Mo", "2i", 0.2449, 0.3787, 0.7489], ["O", "2i", 0.1202, 0.1386, 0.8758], ["O", "2i", 0.1428, 0.2687, 0.4944], ["O", "2i", 0.1425, 0.6342, 0.8303], ["O", "2i", 0.4085, 0.0295, 0.2173], ["O", "2i", 0.4243, 0.5292, 0.2066], ["H", "2i", 0.3691, 0.8525, 0.1895], ["H", "2i", 0.424, 0.9057, 0.8126]], "relaxed_in": "r²SCAN", "starting_structure": "a measured one from the Crystallography Open Database"}, "ground_state": {"method": "r²SCAN", "program": "dft", "energy_above_hull_meV_per_atom": 0, "magnetic_order": "none"}, "notes_on_the_results": {"notes": ["The bands are r²SCAN's, corrected by a fit to HSE06's own levels at 42 k-points. Near the edges the fit misses a point that is left out of it by about 2 meV, on average.", "The bands have a gap of 5.69 eV, against a gap of 4.59 eV in r²SCAN with spin–orbit coupling.", "Within 0.3 eV of their bottom, the conduction bands have minima at the zone-boundary point k = (0.5, −0.5, 0) (one valley), at the zone-boundary point k = (0.5, 0, −0.5) (one valley, 0.17 eV higher), at a point near k = (−0.51, 0.03, 0.32) (2 valleys, 0.22 eV higher), at the zone-boundary point k = (0, 0.5, 0) (one valley, 0.25 eV higher) and further off at other points. Here k is in the reciprocal axes of the conventional cell. Valleys with a barrier of under 15 meV between them count as one.", "The highest power factor is sought among the dopings of 10¹⁷ to 10²¹ per cm³ that give the coefficient the carriers' own sign, and leave the Fermi level within 0.5 eV of the gap. At 900 K it is still rising at one of those limits."]}, "run_times": {"this_property": ["r²SCAN+SOC single point with band energies, 4 runs (18 atoms, 48 k-points): from 8 s (bands at 4 k-points) to 33 s (bands at 106 k-points) on 16 vCPUs (AMD EPYC), summing to 74 s.", "Gaussian-process model of a hybrid's correction to the bands, 3 runs: 1 to 2 s each on 4 vCPUs (AMD EPYC), summing to 5 s.", "HSE06+SOC single point with band energies, 2 runs (18 atoms, 18 k-points, light settings): 75 s (bands at 14 k-points) and 86 s (bands at 18 k-points) on 16 vCPUs (AMD EPYC).", "BoltzTraP2, band interpolation and Boltzmann transport (18 atoms, 15 bands, 106 irreducible k-points): 5 s on 4 vCPUs (AMD EPYC).", "BoltzTraP2, band interpolation and search for valleys (18 atoms, 15 bands, 106 irreducible k-points): 2 s on 4 vCPUs (AMD EPYC).", "Together these used 63 vCPU-minutes."]}}